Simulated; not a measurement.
{"subject": "Diffusion of Re along the Σ13 (510)[001] symmetric tilt boundary of Mo (bcc)", "series": ["Solutes and the host's own atoms diffusing along the Σ13 (510)[001] symmetric tilt boundary of Mo (bcc), in which the moving element changes", "Diffusion of Re along grain boundaries of Mo (bcc), in which the boundary changes", "Diffusion of Re along the Σ13 (510)[001] symmetric tilt boundary of metals, in which the host changes"], "method": "Plane-wave PAW r²SCAN, at a cutoff of 450 eV, with no spin–orbit coupling, zero-point energy, tunnelling or entropy. The periodic cell has 126 sites and one defect, 9.3 Å from its images. Its size is fixed, as are the atoms at its second boundary, 13.2 Å away. The perfect crystal's cell has 128 sites, and meshes that are about as dense. A learned potential proposed the defect's forms and the hops between them, some of several atoms at once, within about 4.5 Å of the boundary. An optimiser of ours then relaxed on r²SCAN's forces the forms that might be lowest, and the forms and saddles of the lowest routes, aiming at 0.03 eV/Å, on 6 k-points and with a Gaussian smearing of 0.25 eV. Those runs had no spin. It passed by those of the host's hops that the potential, corrected by the case's DFT results, put about 0.3 eV or more under their route's top. Hops in which atoms pass from site to site in a ring round the cell were left out. Each relaxed hop was traced from end to end, in steps that move no atom by more than about 1 Å, so a short one may have no points but its ends and its top. No frequencies were calculated. Each energy is a single point on 30 k-points, with a search for lower electronic states, extrapolated from a smearing of 0.15 eV. There the program solves a few k-points and interpolates to the rest, and the search's trials take a coarser mesh. The other methods are such single points on r²SCAN's deciding structures, on 30 k-points, scaled to their own volume of Mo: PBEsol (330 eV, lengths × 0.9932) and RPBE (330 eV, lengths × 1.008). Lengths, charges and moments are r²SCAN's. A route is a chain of hops that carries Re on without end, at least partly along the named direction, and its migration barrier is its highest point over that defect's lowest form. A guest and its vacancy or extra atom travel together, within about half the cell's width, so routes on which they part are left out. Each activation energy counts from the lowest state in its own cell, so where the boundary binds the mover it can have a higher one than the crystal and still carry more. An activation energy adds the cost of forming that defect from the lowest state of Re in the same cell, with the host's atoms taken from or given to the perfect crystal.", "known_errors": "In random cases without a gap, a second search, twice as hard and on another potential, changed the easiest direction's value by 0.03 eV on average (2% of the mean value), and by over 0.1 eV in 4 of 32, and the other direction's by 0.02 eV on average (1% of the mean value), and by over 0.1 eV in 3 of 32. In tests, mostly of metals' grain boundaries, a new search in a cell of about twice the area changed the easiest direction's value by 0.15 eV on average (8% of the mean value), and by over 0.1 eV in 7 of 12, and the other direction's by 0.13 eV on average (6% of the mean value), and by over 0.1 eV in 3 of 11. One ordered boundary or interface at 0 K isn't a real one, which is more disordered and has many routes.", "lab_check": "This sort missed its lab check, of activation energies in metals. Differences between guests in one metal were off by 0.41 eV, or 148% of their measured size. Differences between metals' self-diffusion were off by 0.50 eV, or 54% of their measured size. Most guests' measurements are of the triple product, which includes segregation, and were compared with the route's top over the guest in the perfect crystal. The median of three of our higher-energy boundaries stood for a polycrystal. Each was taken in its easiest direction, though a real polycrystal needs the harder ones too.", "clean_boundary": {"method": "r²SCAN", "crystal": "bcc", "sigma": 13, "disorientation_deg": 22.62, "energy_J_m2": 1.951, "excess_volume_A": 0.21, "work_of_separation_J_m2": 4.9, "roomiest_hole_radius_A": 2.31, "roomiest_hole_radius_in_the_bulk_A": 1.76, "repeat_in_coincidence_cells": 1, "found_by": "A search of 3,068 trials on interatomic potentials, ranked by the learned PET-MAD, varied the grains' slide, the boundary's number of atoms and its repeat, at the crystal's composition. r²SCAN relaxed the lowest candidates, and this is the lowest of those that ended soundly, or the simplest that ties with it."}, "doubts": ["Some of these results are doubtful; see the notes after them."], "in_the_perfect_crystal": [{"defect": "Re on a site", "searched": {"PET-MAD": {"starts": 5, "forms": 1}, "r²SCAN": {"forms": 1}}, "forms": [{"form": "A", "Re": {"neighbours_A": {"Mo": [2.72, 2.72, 2.72, 2.72, 2.72, 2.73, 2.73, 2.73, 3.14, 3.14, 3.14, 3.14, 3.14, 3.14]}, "next_atom_beyond_those_A": 4.45, "Voronoi_volume_A3": 15.6, "from_the_nearest_Mo_site_A": 0.0, "Bader_charge_e": -0.83}, "over_the_lowest_form_eV": {"r²SCAN": 0.0}}], "lowest_form_over_the_lowest_state_of_Re_here_eV": {"r²SCAN": 0.0, "PBEsol": 0.0, "RPBE": 0.0}}, {"defect": "Re in place of Mo, with one Mo vacancy", "searched": {"PET-MAD": {"starts": 25, "forms": 7, "paths": 17}, "r²SCAN": {"forms": 2, "paths": 1}}, "forms": [{"form": "A", "Re": {"neighbours_A": {"Mo": [2.69, 2.69, 2.69, 2.69, 2.75, 2.75, 2.75, 2.75, 3.14, 3.14, 3.14, 3.14, 3.18]}, "next_atom_beyond_those_A": 4.4, "Voronoi_volume_A3": 15.8, "from_the_nearest_Mo_site_A": 0.04, "Bader_charge_e": -0.88}, "emptiest_Mo_site_before_it_was_emptied": {"neighbours_A": {"Mo": [2.73, 2.73, 2.73, 2.73, 2.73, 2.73, 2.73, 2.73, 3.15, 3.15, 3.15, 3.15, 3.15, 3.15]}, "next_atom_beyond_those_A": 4.46, "Voronoi_volume_A3": 15.6}, "nearest_atom_to_that_site_now_A": 2.7, "Re_to_that_A": 3.11, "over_the_lowest_form_eV": {"r²SCAN": 0.0}}, {"form": "B", "Re": {"neighbours_A": {"Mo": [2.69, 2.7, 2.7, 2.7, 2.72, 2.72, 2.72, 3.13, 3.13, 3.13, 3.14, 3.14, 3.14]}, "next_atom_beyond_those_A": 4.44, "Voronoi_volume_A3": 16.9, "from_the_nearest_Mo_site_A": 0.01, "Bader_charge_e": -0.75}, "emptiest_Mo_site_before_it_was_emptied": {"neighbours_A": {"Mo": [2.73, 2.73, 2.73, 2.73, 2.73, 2.73, 2.73, 2.73, 3.15, 3.15, 3.15, 3.15, 3.15, 3.15]}, "next_atom_beyond_those_A": 4.46, "Voronoi_volume_A3": 15.6}, "nearest_atom_to_that_site_now_A": 2.7, "Re_to_that_A": 2.74, "over_the_lowest_form_eV": {"r²SCAN": 0.05}}], "lowest_form_over_the_lowest_state_of_Re_here_eV": {"r²SCAN": 2.89, "PBEsol": 2.83, "RPBE": 2.6}, "main_hops": [{"hop": 1, "between_forms": ["B", "B"], "atoms_that_move_A": [["Re", 2.75]], "Re_at_the_top": {"neighbours_A": {"Mo": [2.65, 2.65, 2.65, 2.65, 2.65, 2.65]}, "next_atom_beyond_those_A": 3.36, "Voronoi_volume_A3": 19.1, "Bader_charge_e": -0.56}, "top_over_its_two_ends_eV": {"r²SCAN": [1.63, 1.63]}, "top_over_the_lowest_form_eV": {"r²SCAN": 1.68}}], "lowest_route_in_any_direction": {"hops_in_a_repeat": 5, "repeat_A": 2.74, "highest_hop": 1, "migration_barrier_eV": {"r²SCAN": 1.68, "PBEsol": 1.49, "RPBE": 1.44}}}, {"defect": "Re as an interstitial, or on a site beside an interstitial Mo atom", "not_calculated": "The learned potential put this defect's forms, and any routes that it found, over 1 eV above another's."}], "at_the_boundary": [{"defect": "Re on a site", "searched": {"PET-MAD": {"starts": 24, "forms": 8}, "r²SCAN": {"forms": 2}}, "forms": [{"form": "A", "Re": {"height_A": 1.32, "neighbours_A": {"Mo": [2.54, 2.59, 2.59, 2.63, 2.63, 2.73, 2.74, 2.92, 3.14, 3.14, 3.19, 3.32]}, "next_atom_beyond_those_A": 4.08, "Voronoi_volume_A3": 15.7, "from_the_nearest_Mo_site_A": 0.06, "Bader_charge_e": -0.76}, "over_the_lowest_form_eV": {"r²SCAN": 0.0}}, {"form": "B", "Re": {"height_A": 0.0, "neighbours_A": {"Mo": [2.62, 2.63, 2.63, 2.63, 2.72, 2.72, 2.73, 2.73, 3.01, 3.01, 3.14, 3.15, 3.15]}, "next_atom_beyond_those_A": 4.3, "Voronoi_volume_A3": 14.9, "from_the_nearest_Mo_site_A": 0.0, "Bader_charge_e": -0.8}, "over_the_lowest_form_eV": {"r²SCAN": 0.05}}], "lowest_form_over_the_lowest_state_of_Re_here_eV": {"r²SCAN": 0.0, "PBEsol": 0.0, "RPBE": 0.0}}, {"defect": "Re in place of Mo, with one Mo vacancy", "searched": {"PET-MAD": {"starts": 168, "forms": 157, "paths": 318}, "r²SCAN": {"forms": 22, "paths": 13, "further_tops_looked_at": 5}}, "forms": [{"form": "A", "Re": {"height_A": 1.32, "neighbours_A": {"Mo": [2.53, 2.54, 2.58, 2.62, 2.63, 2.7, 2.71, 2.89, 3.16]}, "next_atom_beyond_those_A": 3.18, "Voronoi_volume_A3": 15.6, "from_the_nearest_Mo_site_A": 0.07, "Bader_charge_e": -0.83}, "emptiest_Mo_site_before_it_was_emptied": {"height_A": 1.27, "neighbours_A": {"Mo": [2.54, 2.6, 2.6, 2.67, 2.67, 2.73, 2.73, 2.96, 3.15, 3.15, 3.22, 3.3]}, "next_atom_beyond_those_A": 4.05, "Voronoi_volume_A3": 16.1}, "nearest_atom_to_that_site_now_A": 2.17, "Re_to_that_A": 3.15, "over_the_lowest_form_eV": {"r²SCAN": 0.0}}, {"form": "B", "Re": {"height_A": 0.02, "neighbours_A": {"Mo": [2.59, 2.62, 2.62, 2.63, 2.64, 2.68, 2.77, 2.93, 2.96, 3.09, 3.15, 3.17]}, "next_atom_beyond_those_A": 4.18, "Voronoi_volume_A3": 15.5, "from_the_nearest_Mo_site_A": 0.03, "Bader_charge_e": -0.8}, "emptiest_Mo_site_before_it_was_emptied": {"height_A": 1.27, "neighbours_A": {"Mo": [2.54, 2.6, 2.6, 2.67, 2.67, 2.73, 2.73, 2.96, 3.15, 3.15, 3.22, 3.3]}, "next_atom_beyond_those_A": 4.05, "Voronoi_volume_A3": 16.1}, "nearest_atom_to_that_site_now_A": 2.13, "Re_to_that_A": 2.7, "over_the_lowest_form_eV": {"r²SCAN": 0.05}}, {"form": "C", "Re": {"height_A": 1.14, "neighbours_A": {"Mo": [2.54, 2.57, 2.7, 2.74, 2.75]}, "next_atom_beyond_those_A": 3.22, "Voronoi_volume_A3": 19.1, "from_the_nearest_Mo_site_A": 1.19, "Bader_charge_e": -0.66}, "emptiest_Mo_site_before_it_was_emptied": {"height_A": 1.27, "neighbours_A": {"Mo": [2.54, 2.6, 2.6, 2.67, 2.67, 2.73, 2.73, 2.96, 3.15, 3.15, 3.22, 3.3]}, "next_atom_beyond_those_A": 4.05, "Voronoi_volume_A3": 16.1}, "nearest_atom_to_that_site_now_A": 1.88, "Re_to_that_A": 1.88, "over_the_lowest_form_eV": {"r²SCAN": 0.88}}, {"form": "D", "Re": {"height_A": 1.6, "neighbours_A": {"Mo": [2.58, 2.61, 2.68, 2.79, 2.8, 2.85, 2.87, 2.95, 3.14, 3.14, 3.19, 3.19, 3.27]}, "next_atom_beyond_those_A": 4.27, "Voronoi_volume_A3": 17.2, "from_the_nearest_Mo_site_A": 0.02, "Bader_charge_e": -0.72}, "emptiest_Mo_site_before_it_was_emptied": {"height_A": 3.46, "neighbours_A": {"Mo": [2.69, 2.69, 2.71, 2.71, 2.74, 2.74, 2.75, 2.75]}, "next_atom_beyond_those_A": 3.12, "Voronoi_volume_A3": 15.7}, "nearest_atom_to_that_site_now_A": 2.62, "Re_to_that_A": 2.73, "over_the_lowest_form_eV": {"r²SCAN": 1.9}}, {"form": "E", "Re": {"height_A": 3.48, "neighbours_A": {"Mo": [2.66, 2.68, 2.7, 2.7, 2.7, 2.73, 2.74, 3.09, 3.11, 3.13, 3.16, 3.17]}, "next_atom_beyond_those_A": 3.63, "Voronoi_volume_A3": 17.2, "from_the_nearest_Mo_site_A": 0.03, "Bader_charge_e": -0.75}, "emptiest_Mo_site_before_it_was_emptied": {"height_A": 1.61, "neighbours_A": {"Mo": [2.63, 2.63, 2.71, 2.71, 2.81, 2.81, 2.87, 2.87, 3.04, 3.15, 3.15, 3.2, 3.21, 3.22]}, "next_atom_beyond_those_A": 4.3, "Voronoi_volume_A3": 16.0}, "nearest_atom_to_that_site_now_A": 2.52, "Re_to_that_A": 2.7, "over_the_lowest_form_eV": {"r²SCAN": 1.99}}], "lowest_form_over_the_lowest_state_of_Re_here_eV": {"r²SCAN": 1.18, "PBEsol": 1.21, "RPBE": 1.09}, "main_hops": [{"hop": 1, "between_forms": ["one that isn't listed", "one that isn't listed"], "atoms_that_move_A": [["Mo", 2.23]], "Mo_at_the_top": {"height_A": 1.37, "neighbours_A": {"Mo": [2.53, 2.54, 2.69, 2.78, 2.8, 2.8, 2.88, 2.94]}, "next_atom_beyond_those_A": 3.25, "Voronoi_volume_A3": 18.4, "Bader_charge_e": -0.01}, "top": "Its higher end, as no barrier was found between the two.", "top_over_the_lowest_form_eV": {"r²SCAN": 1.44}}, {"hop": 2, "between_forms": ["C", "A"], "atoms_that_move_A": [["Mo", 2.5], ["Re", 1.92]], "Re_at_the_top": {"height_A": 1.33, "neighbours_A": {"Mo": [2.52, 2.54, 2.64, 2.78, 2.8, 2.85, 2.97, 3.02, 3.15]}, "next_atom_beyond_those_A": 3.54, "Voronoi_volume_A3": 18.6, "Bader_charge_e": -0.63}, "top_over_its_two_ends_eV": {"r²SCAN": [0.58, 1.46]}, "top_over_the_lowest_form_eV": {"r²SCAN": 1.46}}, {"hop": 3, "between_forms": ["E", "D"], "atoms_that_move_A": [["Re", 2.72]], "Re_at_the_top": {"height_A": 2.6, "neighbours_A": {"Mo": [2.54, 2.58, 2.71, 2.78, 2.81, 2.86, 2.98, 3.16, 3.25, 3.32]}, "next_atom_beyond_those_A": 3.77, "Voronoi_volume_A3": 19.1, "Bader_charge_e": -0.57}, "top_over_its_two_ends_eV": {"r²SCAN": [1.42, 1.51]}, "top_over_the_lowest_form_eV": {"r²SCAN": 3.41}}], "lowest_route_along_[001]": {"hops_in_a_repeat": 16, "repeat_A": {"[001]": 3.15, "[1-50]": 0.0}, "highest_hop": 2, "migration_barrier_eV": {"r²SCAN": 1.46, "PBEsol": 1.36, "RPBE": 1.3}}, "lowest_route_along_[1-50]": {"hops_in_a_repeat": 17, "repeat_A": {"[001]": 1.58, "[1-50]": 8.03}, "highest_hop": 3, "migration_barrier_eV": {"r²SCAN": 3.41, "PBEsol": 3.14, "RPBE": 3.0}}}, {"defect": "Re as an interstitial, or on a site beside an interstitial Mo atom", "searched": {"PET-MAD": {"starts": 172, "forms": 33, "paths": 483}, "r²SCAN": {"forms": 12, "paths": 14, "further_tops_looked_at": 14}}, "forms": [{"form": "A", "Re": {"height_A": 0.0, "neighbours_A": {"Mo": [2.47, 2.47, 2.48, 2.48, 2.76, 2.76, 2.77, 2.77]}, "next_atom_beyond_those_A": 3.36, "Voronoi_volume_A3": 14.9, "from_the_nearest_Mo_site_A": 2.02, "Bader_charge_e": -0.9}, "over_the_lowest_form_eV": {"r²SCAN": 0.0}}, {"form": "B", "Re": {"height_A": 1.39, "neighbours_A": {"Mo": [2.59, 2.6, 2.61, 2.68, 2.68, 2.71, 2.76, 2.79, 2.94, 3.06, 3.1, 3.23]}, "next_atom_beyond_those_A": 3.74, "Voronoi_volume_A3": 15.3, "from_the_nearest_Mo_site_A": 0.17, "Bader_charge_e": -0.78}, "Mo_atom_farthest_off_a_site": {"height_A": 0.1, "neighbours_A": {"Mo": [2.45, 2.46, 2.51, 2.51, 2.79, 2.83, 2.84], "Re": [2.71]}, "next_atom_beyond_those_A": 3.29, "Voronoi_volume_A3": 15.3, "from_the_nearest_Mo_site_A": 1.9}, "Re_to_that_A": 2.71, "host_atoms_well_off_their_sites": 1, "over_the_lowest_form_eV": {"r²SCAN": 0.07}}, {"form": "C", "Re": {"height_A": 0.12, "neighbours_A": {"Mo": [2.48, 2.53, 2.53, 2.56, 2.56, 2.58, 2.58, 2.66, 3.11]}, "next_atom_beyond_those_A": 3.8, "Voronoi_volume_A3": 14.1, "from_the_nearest_Mo_site_A": 2.14, "Bader_charge_e": -0.97}, "over_the_lowest_form_eV": {"r²SCAN": 0.13}}, {"form": "D", "Re": {"height_A": 0.37, "neighbours_A": {"Mo": [2.46, 2.49, 2.6, 2.64, 2.78, 2.91, 3.02, 3.07]}, "next_atom_beyond_those_A": 3.19, "Voronoi_volume_A3": 16.7, "from_the_nearest_Mo_site_A": 0.71, "Bader_charge_e": -0.75}, "Mo_atom_farthest_off_a_site": {"height_A": 0.12, "neighbours_A": {"Mo": [2.46, 2.5, 2.52, 2.71, 2.83, 2.85, 2.9], "Re": [2.46]}, "next_atom_beyond_those_A": 3.21, "Voronoi_volume_A3": 15.4, "from_the_nearest_Mo_site_A": 1.85}, "Re_to_that_A": 2.46, "host_atoms_well_off_their_sites": 1, "over_the_lowest_form_eV": {"r²SCAN": 0.29}}, {"form": "E", "Re": {"height_A": 1.46, "neighbours_A": {"Mo": [2.52, 2.56, 2.59, 2.59, 2.66, 2.69, 2.79, 2.82, 2.91, 3.07, 3.07, 3.29]}, "next_atom_beyond_those_A": 3.91, "Voronoi_volume_A3": 15.0, "from_the_nearest_Mo_site_A": 0.29, "Bader_charge_e": -0.78}, "Mo_atom_farthest_off_a_site": {"height_A": 0.23, "neighbours_A": {"Mo": [2.43, 2.51, 2.56, 2.62, 2.63, 2.71, 2.71], "Re": [2.56]}, "next_atom_beyond_those_A": 3.23, "Voronoi_volume_A3": 14.7, "from_the_nearest_Mo_site_A": 2.01}, "Re_to_that_A": 2.56, "host_atoms_well_off_their_sites": 1, "over_the_lowest_form_eV": {"r²SCAN": 0.32}}, {"form": "F", "Re": {"height_A": 0.01, "neighbours_A": {"Mo": [2.65, 2.66, 2.67, 2.68, 2.68, 2.7, 2.72, 2.72, 3.05, 3.05, 3.05, 3.11, 3.17]}, "next_atom_beyond_those_A": 4.27, "Voronoi_volume_A3": 15.1, "from_the_nearest_Mo_site_A": 0.04, "Bader_charge_e": -0.82}, "Mo_atom_farthest_off_a_site": {"height_A": 0.23, "neighbours_A": {"Mo": [2.42, 2.53, 2.54, 2.57, 2.6, 2.67, 2.69, 2.71]}, "next_atom_beyond_those_A": 3.23, "Voronoi_volume_A3": 14.7, "from_the_nearest_Mo_site_A": 2.01}, "Re_to_that_A": 4.55, "host_atoms_well_off_their_sites": 1, "over_the_lowest_form_eV": {"r²SCAN": 0.37}}, {"form": "G", "Re": {"height_A": 0.67, "neighbours_A": {"Mo": [2.41, 2.5, 2.51, 2.57, 2.71, 2.83, 2.94, 2.98]}, "next_atom_beyond_those_A": 3.17, "Voronoi_volume_A3": 16.1, "from_the_nearest_Mo_site_A": 1.26, "Bader_charge_e": -0.7}, "Mo_atom_farthest_off_a_site": {"height_A": 0.24, "neighbours_A": {"Mo": [2.43, 2.45, 2.56, 2.59, 2.66, 2.68, 2.75, 2.97], "Re": [2.5]}, "next_atom_beyond_those_A": 3.55, "Voronoi_volume_A3": 14.2, "from_the_nearest_Mo_site_A": 2.1}, "Re_to_that_A": 2.5, "host_atoms_well_off_their_sites": 1, "over_the_lowest_form_eV": {"r²SCAN": 1.38}}], "lowest_form_over_the_lowest_state_of_Re_here_eV": {"r²SCAN": 1.38, "PBEsol": 1.35, "RPBE": 1.26}, "main_hops": [{"hop": 1, "between_forms": ["G", "C"], "atoms_that_move_A": [["Mo", 2.2], ["Re", 1.09]], "Re_at_the_top": {"height_A": 0.67, "neighbours_A": {"Mo": [2.41, 2.5, 2.51, 2.57, 2.71, 2.83, 2.94, 2.98]}, "next_atom_beyond_those_A": 3.17, "Voronoi_volume_A3": 16.1, "Bader_charge_e": -0.7}, "top": "Its higher end, as no barrier was found between the two.", "top_over_its_two_ends_eV": {"r²SCAN": [0.0, 1.25]}, "top_over_the_lowest_form_eV": {"r²SCAN": 1.38}}, {"hop": 2, "between_forms": ["G", "E"], "atoms_that_move_A": [["Re", 1.43]], "Re_at_the_top": {"height_A": 0.87, "neighbours_A": {"Mo": [2.42, 2.52, 2.55, 2.63, 2.68, 2.83, 2.95]}, "next_atom_beyond_those_A": 3.11, "Voronoi_volume_A3": 16.4, "Bader_charge_e": -0.64}, "top_over_its_two_ends_eV": {"r²SCAN": [0.03, 1.1]}, "top_over_the_lowest_form_eV": {"r²SCAN": 1.41}}, {"hop": 3, "between_forms": ["one that isn't listed", "F"], "atoms_that_move_A": [["Re", 2.64], ["Mo", 2.35]], "Re_at_the_top": {"height_A": 1.02, "neighbours_A": {"Mo": [2.48, 2.52, 2.57, 2.66, 2.73, 2.85, 2.86, 3.02]}, "next_atom_beyond_those_A": 3.36, "Voronoi_volume_A3": 17.7, "Bader_charge_e": -0.62}, "top_over_the_lowest_form_eV": {"r²SCAN": 4.01}}, {"hop": 4, "between_forms": ["D", "F"], "atoms_that_move_A": [["Re", 3.09], ["Mo", 2.7], ["Mo", 2.32], ["Mo", 1.91]], "Re_at_the_top": {"height_A": 0.07, "neighbours_A": {"Mo": [2.38, 2.41, 2.48, 2.52, 2.6, 2.69]}, "next_atom_beyond_those_A": 3.11, "Voronoi_volume_A3": 15.5, "Bader_charge_e": -0.73}, "top_over_its_two_ends_eV": {"r²SCAN": [3.76, 3.68]}, "top_over_the_lowest_form_eV": {"r²SCAN": 4.04}}], "lowest_route_along_[001]": {"hops_in_a_repeat": 9, "repeat_A": {"[001]": 3.15, "[1-50]": 0.0}, "highest_hop": 2, "migration_barrier_eV": {"r²SCAN": 1.41, "PBEsol": 1.34, "RPBE": 1.29}}, "lowest_route_along_[1-50]": {"hops_in_a_repeat": 6, "repeat_A": {"[001]": 1.58, "[1-50]": 8.03}, "highest_hop": 4, "migration_barrier_eV": {"r²SCAN": 4.04, "PBEsol": 3.95, "RPBE": 3.72}}}], "result": {"in the perfect crystal": {"carried_in_r²SCAN_by": "Re in place of Mo, with one Mo vacancy", "activation_energy_eV": {"r²SCAN": 4.57, "PBEsol": 4.31, "RPBE": 4.05}}, "along [001]": {"carried_in_r²SCAN_by": "Re in place of Mo, with one Mo vacancy", "activation_energy_eV": {"r²SCAN": 2.64, "PBEsol": 2.57, "RPBE": 2.39}}, "along [1-50]": {"carried_in_r²SCAN_by": "Re in place of Mo, with one Mo vacancy", "activation_energy_eV": {"r²SCAN": 4.59, "PBEsol": 4.36, "RPBE": 4.09}}, "segregation_energy_eV_negative_if_bound": {"r²SCAN": -0.28, "PBEsol": -0.26, "RPBE": -0.27}, "easiest_top_over_the_lowest_state_in_the_perfect_crystal_eV": {"r²SCAN": 2.36, "PBEsol": 2.31, "RPBE": 2.12}, "easiest_direction_less_the_perfect_crystal_eV": {"r²SCAN": -1.93, "PBEsol": -1.74, "RPBE": -1.65}, "agreement": "The methods agree on the sign. In r²SCAN, PBEsol and RPBE the activation energy is lower along the boundary. They span 0.28 eV, or 15% of the largest.", "with_the_segregation_energy_counted": {"about": "That difference plus the segregation energy is the change in the activation energy of the flux of Re, while it's dilute and in equilibrium with the perfect crystal. A strongly bound one soon fills its sites, and then gains less.", "easiest_direction_less_the_perfect_crystal_eV": {"r²SCAN": -2.21, "PBEsol": -2.0, "RPBE": -1.93}, "agreement": "The methods agree on the sign. In r²SCAN, PBEsol and RPBE that flux has a lower activation energy along the boundary. They span 0.28 eV, or 13% of the largest."}, "log10_rates": {"about": "The common logarithm of (kT/h) exp(−E/kT), per second, with that activation energy as E. The prefactor is assumed, and entropies and correlation are left out, so it may be off by a few powers of ten.", "at_100_C": {"easiest direction": {"r²SCAN": -22.8, "PBEsol": -21.8, "RPBE": -19.4, "spread": 3.4}, "perfect crystal": {"r²SCAN": -48.8, "PBEsol": -45.3, "RPBE": -41.8, "spread": 7.0}}, "at_400_C": {"easiest direction": {"r²SCAN": -6.6, "PBEsol": -6.1, "RPBE": -4.7, "spread": 1.9}, "perfect crystal": {"r²SCAN": -21.1, "PBEsol": -19.1, "RPBE": -17.2, "spread": 3.9}}}}, "structures": {"of": "Re in place of Mo, with one Mo vacancy, at the boundary, relaxed in r²SCAN", "cell_A": [[4.7262, 8.0329, 0.0], [-4.7262, 8.0329, 0.0], [0.0, 0.0, 26.3832]], "boundary_at_z_A": 13.19, "symbols": "Mo Mo Mo Mo Mo Mo Mo Mo Mo Mo Mo Mo Mo Mo Mo Mo Mo Mo Mo Mo Mo Mo Mo Mo Mo Mo Mo Mo Mo Mo Mo Mo Mo Mo Mo Mo Mo Mo Mo Mo Mo Mo Mo Mo Mo Mo Mo Mo Mo Mo Mo Mo Mo Mo Mo Mo Mo Mo Mo Mo Mo Mo Mo Mo Mo Mo Mo Mo Mo Mo Mo Mo Mo Mo Mo Mo Mo Mo Mo Mo Mo Mo Mo Mo Mo Mo Mo Mo Mo Mo Mo Mo Mo Mo Mo Mo Mo Mo Mo Mo Mo Mo Mo Mo Mo Mo Mo Mo Mo Mo Mo Mo Mo Mo Mo Mo Mo Mo Mo Mo Mo Mo Mo Mo Re", "lowest_form_A": [[0.0, 6.82, 0.0], [1.58, 1.94, 0.0], [0.0, 3.78, 1.27], [0.0, 0.58, 1.61], [0.0, 0.58, 24.78], [0.0, 3.78, 25.11], [-1.58, 14.86, 0.0], [0.0, 9.97, 0.0], [-1.58, 11.81, 1.27], [-1.58, 8.61, 1.61], [-1.58, 8.61, 24.78], [-1.58, 11.81, 25.11], [1.58, 14.86, 0.0], [3.15, 9.97, 0.0], [1.58, 11.81, 1.27], [1.58, 8.61, 1.61], [1.58, 8.61, 24.78], [1.58, 11.81, 25.11], [1.58, 5.63, 2.22], [1.58, 2.47, 2.99], [0.0, 7.42, 3.47], [-0.0, 4.36, 4.19], [0.0, 1.24, 4.76], [1.58, 6.2, 5.36], [1.58, 3.1, 6.02], [1.57, 0.02, 6.64], [-0.0, 4.97, 7.23], [-0.0, 1.88, 7.9], [1.58, 6.84, 8.49], [1.58, 3.71, 9.05], [1.59, 0.68, 9.79], [-0.01, 5.6, 10.22], [-0.0, 2.44, 11.03], [1.58, 7.47, 11.59], [1.58, 1.21, 13.19], [-0.0, 6.07, 13.19], [1.57, 4.21, 14.4], [1.59, 7.4, 14.77], [0.01, 2.36, 15.36], [0.01, 5.53, 16.15], [1.58, 0.57, 16.61], [1.58, 3.65, 17.32], [1.58, 6.78, 17.89], [0.0, 1.82, 18.49], [0.0, 4.92, 19.16], [1.58, -0.03, 19.75], [1.58, 3.06, 20.36], [1.58, 6.16, 21.02], [0.0, 1.2, 21.62], [0.0, 4.33, 22.19], [0.0, 7.4, 22.91], [1.58, 2.45, 23.4], [1.58, 5.62, 24.17], [0.0, 13.66, 2.21], [0.0, 10.5, 3.0], [-1.58, 15.45, 3.48], [-1.57, 12.39, 4.19], [-1.57, 9.27, 4.77], [0.0, 14.23, 5.35], [-0.0, 11.14, 6.04], [-0.0, 8.06, 6.62], [-1.57, 13.0, 7.24], [-1.57, 9.91, 7.91], [0.0, 14.86, 8.48], [-0.0, 11.75, 9.16], [0.0, 8.7, 9.8], [-1.56, 13.63, 10.26], [-1.53, 10.53, 11.13], [0.0, 15.51, 11.58], [0.0, 9.17, 13.15], [-1.54, 14.08, 13.14], [0.02, 12.14, 14.09], [0.0, 15.42, 14.76], [-1.56, 10.42, 15.31], [-1.55, 13.53, 16.08], [0.0, 8.62, 16.61], [0.0, 11.69, 17.24], [0.0, 14.8, 17.89], [-1.57, 9.85, 18.48], [-1.57, 12.95, 19.13], [0.0, 8.01, 19.76], [0.0, 11.1, 20.34], [0.0, 14.19, 21.02], [-1.57, 9.24, 21.62], [-1.57, 12.36, 22.19], [-1.57, 15.43, 22.91], [0.0, 10.49, 23.39], [0.0, 13.66, 24.17], [3.15, 13.67, 2.21], [3.15, 10.5, 2.99], [1.58, 15.45, 3.48], [1.57, 12.39, 4.19], [1.57, 9.27, 4.76], [3.15, 14.23, 5.36], [3.15, 11.14, 6.02], [3.15, 8.05, 6.63], [1.57, 13.0, 7.23], [1.57, 9.91, 7.9], [3.14, 14.87, 8.48], [3.13, 11.74, 9.06], [3.14, 8.7, 9.78], [1.55, 13.63, 10.26], [1.52, 10.51, 11.1], [3.15, 15.51, 11.59], [3.14, 12.31, 11.93], [3.14, 9.22, 13.2], [1.55, 14.1, 13.15], [3.17, 12.26, 14.44], [3.15, 15.45, 14.78], [1.57, 10.41, 15.31], [1.56, 13.54, 16.09], [3.16, 8.61, 16.61], [3.15, 11.68, 17.32], [3.15, 14.81, 17.9], [1.58, 9.85, 18.48], [1.58, 12.95, 19.13], [3.15, 8.0, 19.75], [3.15, 11.09, 20.36], [3.15, 14.19, 21.02], [1.58, 9.24, 21.62], [1.58, 12.36, 22.19], [1.58, 15.43, 22.91], [3.15, 10.48, 23.4], [3.15, 13.66, 24.17], [1.57, 4.3, 11.88]], "top_of_the_easiest_route_A": [[0.0, 6.82, 0.0], [1.58, 1.94, 0.0], [0.0, 3.78, 1.27], [0.0, 0.58, 1.61], [0.0, 0.58, 24.78], [0.0, 3.78, 25.11], [-1.58, 14.86, 0.0], [0.0, 9.97, 0.0], [-1.58, 11.81, 1.27], [-1.58, 8.61, 1.61], [-1.58, 8.61, 24.78], [-1.58, 11.81, 25.11], [1.58, 14.86, 0.0], [3.15, 9.97, 0.0], [1.58, 11.81, 1.27], [1.58, 8.61, 1.61], [1.58, 8.61, 24.78], [1.58, 11.81, 25.11], [1.58, 5.63, 2.21], [1.57, 2.47, 2.99], [0.0, 7.42, 3.47], [0.0, 4.36, 4.18], [0.0, 1.24, 4.76], [1.57, 6.2, 5.36], [1.57, 3.11, 6.01], [1.57, 0.02, 6.62], [0.0, 4.97, 7.21], [0.0, 1.88, 7.88], [1.59, 6.85, 8.48], [1.57, 3.73, 9.08], [1.54, 0.69, 9.79], [0.01, 5.64, 10.19], [1.58, 7.47, 11.58], [1.6, 1.21, 13.26], [0.02, 6.04, 13.12], [1.62, 4.2, 14.32], [1.58, 7.39, 14.76], [0.0, 2.37, 15.34], [0.01, 5.51, 16.11], [1.58, 0.58, 16.62], [1.58, 3.65, 17.31], [1.58, 6.77, 17.9], [0.0, 1.82, 18.5], [0.0, 4.92, 19.15], [1.58, -0.03, 19.77], [1.58, 3.06, 20.37], [1.58, 6.16, 21.04], [0.0, 1.2, 21.63], [0.0, 4.33, 22.2], [0.0, 7.4, 22.92], [1.58, 2.45, 23.4], [1.58, 5.62, 24.18], [0.0, 13.67, 2.21], [-0.0, 10.5, 2.98], [-1.58, 15.45, 3.47], [-1.58, 12.39, 4.19], [-1.58, 9.27, 4.75], [-0.0, 14.23, 5.35], [-0.0, 11.14, 6.01], [-0.0, 8.06, 6.61], [-1.58, 13.01, 7.24], [-1.58, 9.91, 7.88], [-0.0, 14.87, 8.49], [-0.01, 11.75, 9.03], [-0.0, 8.69, 9.73], [-1.6, 13.59, 10.28], [-1.55, 10.42, 11.01], [-0.0, 15.55, 11.6], [0.04, 12.24, 11.94], [-0.0, 9.19, 13.25], [-1.61, 14.04, 13.12], [0.0, 12.27, 14.46], [0.0, 15.43, 14.79], [-1.56, 10.4, 15.37], [-1.58, 13.56, 16.13], [0.01, 8.6, 16.62], [0.01, 11.68, 17.34], [0.0, 14.81, 17.91], [-1.57, 9.85, 18.5], [-1.57, 12.95, 19.16], [0.0, 8.0, 19.77], [0.0, 11.09, 20.38], [0.0, 14.19, 21.04], [-1.57, 9.24, 21.63], [-1.57, 12.36, 22.2], [-1.57, 15.43, 22.92], [0.0, 10.48, 23.4], [0.0, 13.66, 24.18], [3.15, 13.67, 2.21], [3.15, 10.5, 2.98], [1.57, 15.45, 3.47], [1.57, 12.39, 4.19], [1.58, 9.27, 4.75], [3.15, 14.23, 5.36], [3.15, 11.14, 6.0], [3.15, 8.05, 6.61], [1.57, 13.01, 7.22], [1.58, 9.91, 7.88], [3.14, 14.89, 8.46], [3.14, 11.77, 9.04], [3.18, 8.71, 9.77], [1.58, 13.62, 10.24], [1.56, 10.4, 10.98], [3.15, 15.48, 11.58], [3.35, 12.03, 11.8], [3.15, 9.18, 13.3], [1.6, 14.07, 13.15], [3.12, 12.25, 14.33], [3.16, 15.43, 14.77], [1.58, 10.4, 15.36], [1.59, 13.57, 16.13], [3.16, 8.62, 16.62], [3.16, 11.68, 17.31], [3.16, 14.8, 17.9], [1.58, 9.85, 18.5], [1.58, 12.95, 19.16], [3.16, 8.0, 19.77], [3.16, 11.09, 20.37], [3.16, 14.19, 21.04], [1.58, 9.24, 21.63], [1.58, 12.36, 22.2], [1.58, 15.43, 22.92], [3.15, 10.48, 23.4], [3.15, 13.66, 24.18], [1.25, 3.8, 11.86]]}, "notes_on_the_results": {"doubts": ["For Re as an interstitial, or on a site beside an interstitial Mo atom, at the boundary: its highest hop along [1-50] moves 4 atoms at once, by 10.0 Å in all, in a cell only 9.3 Å wide, so its barrier may depend on that width."]}, "run_times": ["search for forms and paths on the learned potential PET-MAD, 26 runs (125 to 129 atoms): 2 to 3,025 s each on 8 vCPUs (AMD EPYC, Intel Xeon).", "search for forms and paths on the learned potential PET-MAD, 2 runs (125 to 127 atoms): 1,538 to 2,543 s each on 16 vCPUs (AMD EPYC).", "force constants on the learned potential PET-MAD, from which DFT's optimiser starts, 23 runs (125 to 127 atoms): 28 to 218 s each on 8 vCPUs (AMD EPYC, Intel Xeon).", "r²SCAN relaxations of forms, paths and saddles in the DFT code, 25 runs (125 to 127 atoms): 19 to 165 s each on one H100.", "r²SCAN single point, with a search for lower electronic states, in the DFT code, 24 runs (125 to 128 atoms): 36 to 53 s each on one H100.", "PBEsol stresses of the perfect crystal, for its lattice, in the DFT code (1 atoms): 5 s on 16 vCPUs (AMD EPYC).", "PBEsol single point, with a search for lower electronic states, in the DFT code, 17 runs (125 to 128 atoms): 20 to 40 s each on one H100.", "RPBE stresses of the perfect crystal, for its lattice, in the DFT code (1 atoms): 4 s on 16 vCPUs (AMD EPYC).", "RPBE single point, with a search for lower electronic states, in the DFT code, 17 runs (125 to 128 atoms): 18 to 31 s each on one H100.", "r²SCAN single point, with a search for lower electronic states, in the DFT code (126 atoms): 46 s on one H200.", "r²SCAN relaxations of forms, paths and saddles in the DFT code, 4 runs (127 to 128 atoms): 385 to 921 s each on 8 vCPUs (AMD EPYC 9755).", "r²SCAN single point, with a search for lower electronic states, in the DFT code (128 atoms): 265 s on 16 vCPUs (AMD EPYC).", "PBEsol single point, with a search for lower electronic states, in the DFT code (128 atoms): 200 s on 16 vCPUs (AMD EPYC).", "RPBE single point, with a search for lower electronic states, in the DFT code (128 atoms): 136 s on 16 vCPUs (AMD EPYC)."]}